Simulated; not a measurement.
{"formula": "PtCrHfO6", "space_group": "P4_2nm", "property": "magnetic ground state among collinear orders", "method": {"name": "r²SCAN", "program": "dft", "known_error": "On insulators without a U in our tests, it told rightly whether a magnet has a net moment or is an antiferromagnet in 124 of 135, missed measured ordered moments by 0.4 μB on average, and gave an order to 9 of 22 that really have none. Its competing phases and elements may have used any of our builds. Put on one zero, their energies agreed within 0.13 meV per atom in nine of ten, but about one magnetic run in fifty ended in another state."}, "notes": ["The moments are spins alone, and a site's is that within a sphere whose radius is about 0.4 of its atom's shortest bond.", "A label such as O3 counts that element's sites, in the structure's order.", "The values with spin–orbit coupling rest on a further run, with no atom moved and the spins started along c. All the others leave it out."], "caution": "Some of these results are doubtful; see the notes after them.", "structure": {"cell": {"a": 4.626, "c": 9.236}, "sites": [["Pt", "2a", 0, 0, 0], ["Cr", "2a", 0, 0, 0.3372], ["Hf", "2a", 0, 0, 0.6685], ["O", "4c", 0.1847, 0.1847, 0.173], ["O", "4c", 0.1955, 0.1955, 0.4951], ["O", "4c", 0.2086, 0.2086, 0.8366]], "relaxed_in": "r²SCAN", "starting_structure": "a calculated one from the Alexandria database"}, "values": {"magnetic_order": "ferromagnetic", "kind_of_order_is_decided_in_this_method": true, "net_moment_μB_per_formula_unit": 2.0, "magnetisation_T": 0.24, "site_moments_μB": {"Pt": -0.04, "Cr": 1.81, "O3": -0.05}, "with_spin_orbit": {"sizes_of_spin_moments_μB": {"Cr": 1.81}, "net_spin_moment_μB_per_formula_unit": 2.01}, "without_it_on_the_same_k_points": {"sizes_of_spin_moments_μB": {"Cr": 1.81}, "net_spin_moment_μB_per_formula_unit": 2.0}, "list_of_orders": [{"order": "parallel spins", "energy_meV_per_magnetic_atom": 0}, {"order": "spins opposed in 1/4 of the Cr–Cr pairs at 4.63 Å and 1/4 at 5.66 Å", "energy_meV_per_magnetic_atom": 4.8}, {"order": "spins opposed in none of the Cr–Cr pairs at 4.63 Å and half at 5.66 Å", "energy_meV_per_magnetic_atom": 8.8}, {"order": "spins opposed in half of the Cr–Cr pairs at 4.63 Å and half at 5.66 Å", "energy_meV_per_magnetic_atom": 10.0}, {"order": "spins opposed in all of the Cr–Cr pairs at 4.63 Å and half at 5.66 Å", "energy_meV_per_magnetic_atom": 15.2}]}, "ground_state": {"method": "r²SCAN", "program": "dft", "energy_above_hull_meV_per_atom": 82}, "notes_on_the_results": {"notes": ["By their coarse meshes of k-points, the list's energies can be several meV off.", "This is the lowest state found from 14 collinear starts. The list's distances and energies, per Cr, are from rougher runs with fewer k-points, on the structure relaxed from parallel spins. With the two compared states relaxed and with the full k-points, the best other state lies 4.5 meV per Cr higher. The best other state turns over less often than the simplest orders do, as with two layers up and two down, or unevenly, as with one spin in four. Against parallel spins, the lowest of the simplest lies at +17.0 meV per Cr with the full k-points. The list leaves out further states, from +17.5 up.", "Without a U, the gap in r²SCAN of a compound with moments on an open d shell can be several times too narrow."]}}